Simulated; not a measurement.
{"formula": "CdInAsS", "space_group": "R3m", "property": "point defect", "of": {"defect": "Sn on In's site"}, "method": {"name": "DD-RSH-CAM supercell at one k-point, with the atoms held where r²SCAN+rVV10 left them after a search in PBEsol, and corrected for its size", "program": "VASP 6.6.1, with our DFT code for the band gap and the permittivities, and pydefect 0.10.1 for the correction", "known_error": "Seventeen donors' levels were 0.19 eV from measured ones on average, but the six deeper than 0.1 eV were 0.4 off and the worst 1.7."}, "notes": ["Charges from +1 to −1 were calculated, in a supercell of 48 atoms whose images lie 11.2 Å apart. There, at one mean-value k-point, away from Γ, VASP relaxed eleven defect structures with PBEsol, and then, with r²SCAN+rVV10, the best at each charge that the defect held. A relaxation stops, often at its first step in the second functional, once it is predicted to gain under 4 meV more in the first or 8 meV in the second, and that gain is counted. One that runs out of steps may have up to 50 meV left. The size correction (after Kumagai and Oba) uses a static permittivity of 11.4 to 12.4 by axis.", "Only the nearest neighbours are listed, so longer bonds may be left out.", "A shallow level's depth isn't the hybrid's own, since the model takes its mass and permittivity from the study in r²SCAN."], "caution": "Some of these results are doubtful; see the notes after them.", "structure": {"cell": {"a": 4.232, "c": 20.628}, "sites": [["Cd", "3a", 0, 0, 0], ["In", "3a", 0, 0, 0.4981], ["As", "3a", 0, 0, 0.8733], ["S", "3a", 0, 0, 0.3753]], "relaxed_in": "r²SCAN+rVV10", "starting_structure": "a calculated one, made by putting other elements into a structure from the Materials Project or the Crystallography Open Database and relaxing it with the learned potential PET-OMat"}, "values": {"host_band_gap_eV": 1.09, "stable_charges": [1, 0], "transition_levels": [{"charges": "+1/0", "above_valence_band_eV": 1.09, "below_conduction_band_eV": 0.0, "kind": "shallow donor"}]}, "ground_state": {"method": "r²SCAN+rVV10", "program": "our DFT code", "energy_above_hull_meV_per_atom": 20, "magnetic_order": "none"}, "notes_on_the_results": {"notes": ["VASP then ran DD-RSH-CAM on two of the defect's structures and on the perfect cell, with the atoms held. Those are the states that were stable in r²SCAN or might become so, and the hybrid hasn't tested any other charge. The valence-band top is the perfect cell's highest level, moved by r²SCAN's step from its k-point to the true top, and the gap of 1.1 eV is DD-RSH-CAM's by our DFT code. DD-RSH-CAM's share of exact exchange falls from 100% at short range to 12% at long range, which is the inverse of the crystal's electronic permittivity, and is half way between at 0.4 Å.", "As the Fermi level rises through the gap, the defect's charge goes from +1 to 0. (+1/0) is shallow: no deeper state of its electron was found, and a hydrogen-like model with a calculated band mass of 0.089 free-electron masses binds it by under 0.01 eV. No negative state was found to be stable in the gap.", "Counting from the valence-band top, the study from r²SCAN+rVV10's energies, in HSE06's gap of 0.9 eV, has (+1/0) shallow, under 0.01 eV from the conduction-band bottom by a hydrogen-like model.", "At a charge of +1, it has 1 S at 2.49 Å and 3 As at 2.58 Å, where In had 1 S at 2.53 Å and 3 As at 2.59 Å.", "In DD-RSH-CAM some of the charge is in a band at a charge of 0, so that state is left out.", "At a charge of −1 the extra electrons spread widely from each of the search's usual starting structures that settled in PBEsol, whose conduction band lies too low. So four distorted starting structures were relaxed again at a k-point where that band lies 0.61 eV higher. The lowest structure that kept those electrons localised was relaxed in r²SCAN+rVV10 at the usual k-point, and kept them there too.", "These further numbers aren't settled. A state at a charge of 0 isn't counted, since some of the charge is in a band. If it is counted, then by DD-RSH-CAM's own states, at +1 and 0, (+1/0) lies 0.67 eV inside the conduction band. The energy of so spread an electron depends on the cell. At its one k-point, the perfect crystal's lowest empty level lies 1.09 eV above the conduction-band bottom, and the electron gains up to 0.20 eV by exchange with itself.", "The remaining notes are on the crystal's structure and ground state.", "At its size, the gap in r²SCAN+rVV10 is typically 20 to 40% too narrow, by our tests, and can be under half the real one."]}, "run_times": {"this_property": ["Our DFT code, r²SCAN DFPT permittivity and Born charges with their ground state (4 atoms, 392 k-points, further k-points of its own for the field's response): 1.8 min on 4 vCPUs (Intel Xeon 6975P-C).", "Our DFT code, RPA@r²SCAN dielectric matrix at one q-point with its ground state (4 atoms, 4 k-points, 957 empty bands, 150 eV screening cutoff): 7 s on 16 vCPUs (AMD EPYC).", "Our DFT code, DD-RSH-CAM single point (4 atoms, 196 k-points): 33 s on 16 vCPUs (Intel Xeon).", "Our DFT code, DD-RSH-CAM's screened stand-in single point with band energies (4 atoms, 196 k-points, bands at 1 k-point): 58 s on 16 vCPUs (AMD EPYC).", "Our DFT code, r²SCAN single point, 2 runs (4 atoms): 3 s (108 k-points) and 4 s (392 k-points) on 4 vCPUs.", "Our DFT code, r²SCAN single point with band energies, 4 runs (4 atoms, 242 k-points): from 5 s (bands at 19 k-points) to 9 s (bands at 150 k-points) on 4 vCPUs (Intel Xeon), summing to 28 s.", "Our DFT code, HSE06 single point with band energies (4 atoms, 196 k-points, bands at 1 k-point): 35 s on 16 vCPUs (AMD EPYC).", "Our DFT code, r²SCAN single point with band energies (4 atoms, 196 k-points, bands at 4 k-points): 7 s on 4 vCPUs (AMD EPYC).", "Our DFT code, r²SCAN DFPT Γ-point phonons, permittivity and Born charges with their ground state (4 atoms, 392 k-points, further k-points of its own for the field's response): 40 s on 16 vCPUs (AMD EPYC).", "pydefect, finite-size charge corrections, 12 runs: 2 to 3 s each on 4 vCPUs (AMD EPYC), summing to 26 s.", "Its runs, timed or not, include those on the perfect crystal, and the semilocal search for the defect's structures."]}}